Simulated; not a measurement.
{"formula": "CaAlIrO6", "space_group": "P-31c", "property": "magnetic moments under pressure", "method": {"name": "r²SCAN, from cells of slightly less and more volume with the shape and atoms relaxed, at 0 K", "program": "dft", "known_error": "In our tests of r²SCAN on three strongly magnetic metals, the net moment's fall with pressure was within 12% of the measured one in two of them, but three times too small in YFe₂, and in 29 crystals whose d ln m/d ln V was 1 or more, another meta-GGA found no magnetic order in half, and typically differed by a factor of two in the rest."}, "notes": ["The values leave out spin–orbit coupling.", "The remaining notes are on the crystal's structure and ground state.", "Without a U, r²SCAN can turn an insulating oxide or halide with moments into a metal.", "The magnetic orders were compared without spin–orbit coupling, which is strong on Ir, and can change which is lowest.", "r²SCAN can give a metal moments that are too large, or that the real one lacks, and can choose the wrong order."], "caution": "The crystal's structure or ground state is in some doubt; see the notes after the results.", "structure": {"cell": {"a": 4.999, "c": 10.068}, "sites": [["Ca", "2b", 0, 0, 0], ["Al", "2c", "1/3", "2/3", 0.25], ["Ir", "2d", "2/3", "1/3", 0.25], ["O", "12i", 0.001, 0.3687, 0.1475]], "relaxed_in": "r²SCAN", "starting_structure": "a calculated one from the Alexandria database"}, "values": {"log_moment_slope_with_log_volume": 0.23, "hydrostatic_bulk_modulus_GPa": 106}, "ground_state": {"method": "r²SCAN", "program": "dft", "energy_above_hull_meV_per_atom": 70, "magnetic_order": "antiferromagnetic", "kind_of_order_is_decided_in_this_method": false}, "notes_on_the_results": {"notes": ["With 2% less and more volume (steps of 0.02 in ln V), and the shape and atoms relaxed, in the same magnetic order, the pressure changes by +2.21 and −2.02 GPa, which is a bulk modulus of 106 GPa. Each 1% of volume changes a by 0.17% and c by 0.66%.", "The integral of the spin density's size, which is 0.20 μB per atom, changes by −0.44% when squeezed and by +0.50% when stretched, so d ln m/d ln V is 0.23.", "The remaining notes are on the crystal's structure and ground state.", "The magnetic order is undecided, since the states that were compared may fill their orbitals differently.", "In its magnetic order, a distortion strains the crystal by up to 0.5% and shifts atoms by up to 0.02 Å, which is averaged out in the structure that is given.", "Spin–orbit coupling takes the ground state's density of states at the Fermi level from 0.22 to 0.30 per eV per atom."]}, "run_times": {"this_property": ["r²SCAN relaxation in a fixed cell, 7 runs (36 atoms, 224 k-points, spin-polarised): from 58 s (2 steps) to 2.4 min (7 steps) on 16 vCPUs (AMD EPYC), summing to 12 min."]}}